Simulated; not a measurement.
{"formula": "BaZnSn", "space_group": "P6_3/mmc", "property": "Mössbauer parameters", "of": {"nucleus": "119Sn"}, "method": {"name": "r²SCAN", "program": "dft", "known_error": "In our tests its isomer shifts missed 27 measured ones by 0.12 mm/s on average, and its splittings were typically a quarter off, and too large for tin(II)."}, "notes": ["The parameters are for atoms at rest. Velocities are for the γ ray of 23.87 keV. The splitting has the sign of eQVzz, for the excited level's tabulated quadrupole moment Q of −132 mb (Stone, IAEA, INDC(NDS)-0833, 2021).", "The isomer shift is against CaSnO₃ or SnO₂, from the density at the nucleus by a straight line that is fitted to the measured shifts of 27 sites. How well it ranks similar crystals hasn't been tested.", "Spin–orbit coupling is left out, which can move the gradients at and beside Sn. In our tests it moved some heavy elements' by next to nothing, and Bi's in Bi₂Se₃ by over half.", "The remaining notes are on the crystal's structure and ground state.", "A crystal with this formula and space group has been made, but this one began from another, predicted structure, and needn't have the same arrangement of atoms."], "values": {"sites": {"Sn": {"isomer_shift_mm_per_s": 1.83, "quadrupole_splitting_mm_per_s": 0.5, "Vzz_1e21_V_per_m2": -6.04, "asymmetry": 0, "Vzz_axis": "along c"}}}, "structure": {"cell": {"a": 4.671, "c": 20.128}, "sites": [["Ba", "2a", 0, 0, 0], ["Ba", "2b", 0, 0, 0.25], ["Zn", "4f", "1/3", "2/3", 0.1246], ["Sn", "4f", "1/3", "2/3", 0.6245]], "relaxed_in": "r²SCAN", "starting_structure": "a calculated one from the Alexandria database"}, "ground_state": {"method": "r²SCAN", "program": "dft", "energy_above_hull_meV_per_atom": 7, "magnetic_order": "none"}, "notes_on_the_results": {"notes": ["By Löwdin's projections, Sn's valence shell holds 1.50 s and 3.62 p electrons, of which the p orbital along the axis of Vzz holds 1.25 electrons, and the two across it 1.18 each on average. These counts move charge from anions to cations, so they compare only between sites with like neighbours, and to about 0.03 electron. In our tests an imbalance of under 0.2 electron followed the gradient poorly. In a few test crystals an s electron was worth about +3.6 mm/s of shift, and a p electron −0.4.", "The remaining notes are on the crystal's structure and ground state.", "The crystal lies 7 meV per atom above another structure of this formula, a measured one (COD 1527804) in space group P6_3/mmc too but with its atoms arranged differently."]}, "run_times": {"this_property": ["r²SCAN single point with electric field gradients (12 atoms, 784 k-points): 24 s on 16 vCPUs (Intel Xeon).", "r²SCAN single point with electric field gradients (12 atoms, 363 k-points): 31 s on 4 vCPUs (Intel Xeon).", "r²SCAN single point (12 atoms, 363 k-points): 43 s on 4 vCPUs (Intel Xeon).", "Together these used 11 vCPU-minutes."]}}